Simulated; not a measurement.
{"formula": "CaZr2H7", "space_group": "I4mm", "property": "optical response and colour of a metal", "method": {"name": "r²SCAN", "program": "dft", "known_error": "In our tests on 21 metals, its reflectance near 633 nm missed the measured one by 4 percentage points in the median, but by 19 to 28 in copper, TiN and AuAl₂, and in an earlier test by 38 in VN."}, "notes": ["The spectrum is that of independent particles, without local fields or spin–orbit coupling. The free electrons' damping isn't calculated, but taken as 0.1 eV. The transitions between bands are smeared by 0.1 eV, and their lifetimes, which would smooth peaks and dips, are left out.", "A reflectance is a flat surface's at normal incidence, and the colour is that of its mirror reflection in daylight. They and ε are means over polarisations. The film is free-standing and has that mean ε, and the sunlight is AM1.5G. The sphere is far smaller than the wavelength, and a value for a range is a mean over photon energy.", "The lowest plasmon is taken as the first energy at which ε₁ rises through zero with an ε₂ under 2, or under 5 if that zero is sharp. The strongest peak of energy loss can lie far higher. Over 8 eV ε₁ often grazes zero, so the plasmon can be many eV wide, and another zero could have counted. Its energy hasn't been tested against measurement."], "values": {"unscreened_plasma_energy_of_free_electrons_eV": 2.94, "least_unscreened_plasma_energy_over_polarisations_eV": 0.19, "polarisation_of_plasmon_and_onset": "across c", "lowest_plasmon_eV": 17.77, "interband_onset_eV": null, "reflectance_percent": {"450 nm": 37, "550 nm": 36, "633 nm": 38, "650 nm": 40}, "permittivity_at_633_nm": {"ε1": 1.7, "ε2": 9.2}, "interband_ε2": {"0.5 eV": 11, "0.75 eV": 24, "1 eV": 25, "1.25 eV": 18, "1.5 eV": 13, "2 eV": 9.1, "3 eV": 7.5, "5 eV": 4.9}, "colour_CIELAB": {"L*": 67, "a*": 1, "b*": 0, "C*": 1}, "sunlight_absorbed_by_an_opaque_piece_percent": 54, "daylight_through_a_10_nm_film_percent": 43, "width_of_hyperbolic_range_eV": 0.17, "absorption_of_a_small_sphere_in_water_um2_per_um3": {"400 to 700 nm": 23, "700 to 1350 nm": 8.5}, "mean_interband_ε2_from_800_to_2500_nm": 20}, "structure": {"cell": {"a": 3.437, "c": 15.404}, "sites": [["Ca", "2a", 0, 0, 0], ["Zr", "2a", 0, 0, 0.3246], ["Zr", "2a", 0, 0, 0.6659], ["H", "2a", 0, 0, 0.5279], ["H", "4b", 0, 0.5, 0.1023], ["H", "4b", 0, 0.5, 0.2474], ["H", "4b", 0, 0.5, 0.3997]], "relaxed_in": "r²SCAN", "starting_structure": "a guess, made by putting other elements into another crystal's structure, and relaxing or resizing it with learned potentials"}, "ground_state": {"method": "r²SCAN", "program": "dft", "energy_above_hull_meV_per_atom": 0, "magnetic_order": "none"}, "notes_on_the_results": {"notes": ["The free electrons' plasma energy is 2.94 eV (3.6 across c and 0.2 along c). The plasmon is given for light polarised across c, where the crystal conducts best. That polarisation's ε₁ first rises through zero at 0.60 eV, but with an ε₂ of 25 that is too damped to count as a plasmon. The lowest zero that is sharp, or has little loss, is the plasmon at 17.77 eV.", "Up to 8 eV, the mean ε₂ of the transitions between bands has local peaks of 25 at 1.0 eV and 8.0 at 5.2 eV. For light polarised across c, the ε₂ of the transitions between bands is already over 1 at 0.3 eV, the lowest energy that is looked at, so no onset is given. A clear window, in which it stays under 1 just above the plasmon, is looked for only where the plasmon lies under 5 eV.", "Between 0.5 and 5 eV, a small sphere of it in water absorbs with its most prominent peak at 4.12 eV, where its cross-section for each volume is 45 μm² per μm³ and ε is 0.85 + 3.9i for the polarisation that absorbs most. The sphere's plasmon needs ε₁ near −3.5 and a small ε₂.", "From 0.3 eV, the lowest energy that is looked at, to 0.47 eV the crystal is hyperbolic: ε₁ is negative for one polarisation and positive for another, and in both larger in size than ε₂. The loss matters least at 0.30 eV, where ε is −98 + 45i across c and 31 + 2.5i along c. Its upper end is set by the negative ε₁, and just beyond it ε is −19 + 20i across c."]}, "run_times": {"this_property": ["r²SCAN single point with independent-particle optics (10 atoms, 675 k-points, 69 bands, k·p interpolation between the k-points): 59 s on 4 vCPUs (Intel Xeon)."]}}